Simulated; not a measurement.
{"formula": "Th2S5", "space_group": "Pbcn", "property": "point defect", "of": {"defect": "F on S's site", "site": ["S", "4c", 0, 0.7517, 0.25]}, "method": {"name": "r²SCAN supercell at one k-point, searched from several starting structures in PBEsol, corrected for its size, and set against HSE06's band edges", "program": "VASP 6.6.1, with our DFT code for the band edges and the permittivity, and pydefect 0.10.1 for the correction"}, "notes": ["F₂ is taken as no richer than at 1000 K and 1 bar, and all else is at 0 K.", "The remaining notes are on the crystal's structure and ground state.", "The gap in r²SCAN is typically 20 to 30% too narrow, by our tests."], "caution": "Some of these results are doubtful; see the notes after them.", "values": {"host_band_gap_eV": 2.74, "stable_charges": [1, -1], "further_charges_may_be_stable": true, "transition_levels": [{"charges": "+1/-1", "above_valence_band_eV": 2.1, "below_conduction_band_eV": 0.63}], "formation_energy_with_fermi_level_at_valence_band_top_eV": {"+1": 0.19, "-1": 4.4}, "formation_energy_with_fermi_level_in_mid_gap_eV": 1.56, "growth_for_these_energies": {"favours_the_defect": "most", "chemical_potentials_from_elements_at_0_K_eV": {"F": -3.93, "S": -0.15}, "in_equilibrium_with": ["solid ThS₂ from Alexandria", "solid ThSF₂ (structure by analogy)"]}}, "structure": {"cell": {"a": 7.646, "b": 10.226, "c": 7.686}, "sites": [["Th", "8d", 0.2325, 0.1461, 0.0203], ["S", "4c", 0, 0.7517, 0.25], ["S", "8d", 0.0978, 0.3986, 0.1506], ["S", "8d", 0.1381, 0.1082, 0.389]], "relaxed_in": "r²SCAN", "starting_structure": "a calculated one from the Materials Project"}, "ground_state": {"method": "r²SCAN", "program": "our DFT code", "energy_above_hull_meV_per_atom": 0, "magnetic_order": "none"}, "notes_on_the_results": {"notes": ["Charges from +1 to −1 were calculated, in a supercell of 56 atoms whose images lie 10.8 Å apart. There, at one mean-value k-point, away from Γ, VASP relaxed 14 defect structures with PBEsol, and then, with r²SCAN, the best at each charge that the defect held. A relaxation stops, often at its first step in the second functional, once it is predicted to gain under 4 meV more in the first or 8 meV in the second, and that gain is counted. One that runs out of steps may have up to 50 meV left. The size correction (after Kumagai and Oba) uses a static permittivity of 18 to 33 by axis. Of three sites it is on the one that is lowest at a charge of +1, by 0.07 and 0.16 eV in PBEsol. Its other charges were started only there, and on another site its levels may differ.", "Aligned by the mean electrostatic potential, HSE06's valence-band top lies 0.29 eV below r²SCAN's, and its conduction-band bottom 0.34 eV above r²SCAN's, whose gap is 2.11 eV with the supercell's settings. These values leave out spin–orbit coupling, which widens the ground state's gap by 0.02 eV. Unless it is said below, a deep level stays put while those edges move, so its depth changes by that edge's shift.", "The level (+1/−1) is where those two charges cross, but the charge 0 may be stable between them, since the search for a trapped electron found only one that is spread over many atoms, whose depth this method can't give. The charge of −1 may not be stable at all, since the state at a charge of 0 may lie lower.", "At a charge of +1, it has 2 Th at 2.46 to 2.58 Å and 6 S at 2.94 to 3.62 Å, where S had 4 Th at 2.92 Å and 8 S at 3.30 to 3.52 Å (of which 2 Th are now 3.41 to 3.48 Å away and 2 S are now 3.64 to 3.87 Å away), and lies 0.5 Å off the site. At a charge of −1, it has 2 Th at 2.27 to 2.90 Å and 6 S at 3.00 to 3.31 Å, where S had 4 Th at 2.92 Å and 8 S at 3.30 to 3.52 Å (of which 2 Th are now 3.40 to 3.46 Å away and 2 S are now 3.73 to 4.17 Å away), and lies 0.7 Å off the site, and one S atom has moved 1.1 Å towards the defect's site.", "Much of the conduction-band bottom lies on Th, whose 5f levels r²SCAN misplaces, so the defect's levels are less sure than usual.", "These further numbers aren't settled. A state at a charge of 0 isn't counted, since a carrier might trap itself more deeply. If it is counted, then by r²SCAN's own states, at +1, 0 and −1, the metastable (+1/0) lies 0.38 eV below the conduction-band bottom.", "Only the nearest neighbours are listed, so longer bonds may be left out. HSE06 often makes so wide a gap too narrow, by a few tenths of an eV or, in the widest, by over 2 eV, so levels may lie further from one edge or both than is given, and one just inside the true gap may be missed. The edges' error also passes into the formation energies of charged states, and of those with a shallow or localised carrier."], "on_the_method": {"known_error": "Twenty donors' levels were 0.15 eV from measured ones on average, but the seven deeper than 0.1 eV were 0.4 off and the worst 1.4; formation energies were 0.5 eV off for Schottky and Frenkel pairs, nearly all in halides, and a like calculation of neutral oxygen vacancies was 0.8 eV off."}}, "run_times": {"this_property": ["Our DFT code, r²SCAN single point (28 atoms, 3×3×3 k-mesh): 25 s on 4 vCPUs (Intel Xeon).", "Our DFT code, HSE06 single point with band energies (28 atoms, 3×3×3 k-mesh, bands at 5 k-points): 3.5 min on 32 vCPUs (AMD EPYC).", "Our DFT code, r²SCAN single point with band energies (28 atoms, 32 k-points, bands at 4 k-points): 40 s on 4 vCPUs (Intel Xeon).", "Our DFT code, r²SCAN DFPT Γ-point phonons, permittivity and Born charges with their ground state (28 atoms, 36 k-points, 100-point k-mesh for the density and further k-points of its own for the field's response): 7.6 min on 16 vCPUs (Intel Xeon).", "pydefect, finite-size charge corrections, 16 runs: 2 to 4 s each on 4 vCPUs, summing to 37 s.", "Its runs, timed or not, include those on the perfect crystal, and any on an element, but not those behind its hull of competing phases."]}}